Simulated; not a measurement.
{"formula": "YNiIn2", "space_group": "Cmcm", "property": "pair of antisites", "of": {"defect": "In and Ni on each other's sites", "charge": 0}, "method": {"name": "r²SCAN supercell, relaxed in a fixed cell", "program": "dft", "known_error": "It wasn't checked against measurement; in our tests larger cells changed it by up to 0.52 eV, and may change it by more where the two atoms aren't neighbours or leave their sites."}, "notes": ["Two nearby atoms of unlike elements, from among In, Ni and Y, were exchanged in a supercell of 48 atoms that repeats every 10.5 Å, and all atoms were relaxed in the fixed cell."], "structure": {"cell": {"a": 4.311, "b": 10.467, "c": 7.3}, "sites": [["Y", "4c", 0, 0.0674, 0.25], ["Ni", "4c", 0, 0.7876, 0.25], ["In", "8f", 0, 0.3553, 0.0496]], "relaxed_in": "r²SCAN", "starting_structure": "a measured one from the Crystallography Open Database"}, "values": {"energy_to_exchange_two_nearby_atoms_eV": 1.4}, "ground_state": {"method": "r²SCAN", "program": "dft", "energy_above_hull_meV_per_atom": 0, "magnetic_order": "none"}, "notes_on_the_results": {"notes": ["The cheapest pair that stays exchanged is In–Ni (2.65 Å), whose exchange takes 1.40 eV.", "The mean distance to the atoms that were nearest to each site goes from 2.74 to 2.70 Å with Ni on In's site (2 Ni and 2 In) and from 2.72 to 2.94 Å with In on Ni's site (1 Y, 1 Ni and 5 In, which end at 2.67 to 3.18 Å). Those atoms are each site's nearest before the swap, and needn't be so afterwards. The distances that shorten by 0.4 Å or more, to under 3.6 Å, are 2 Ni–Y from 3.42 to 2.98 Å, 1 In–Ni from 3.11 to 2.71 Å and 1 In–Y from 3.95 to 3.46 Å.", "A learned potential (PET-OMat) gave DFT its first guesses, and found no other low minimum by pushing the atoms around this pair, leaving aside any in which it goes back. Also relaxed: In–Ni (2.70 Å), 0.13 eV higher; In–Y (3.18 Å), 0.61 eV higher; In–Y (3.35 Å), 0.79 eV higher; In–Y (3.42 Å), 0.92 eV higher; Ni–Y (3.95 Å), 4.39 eV higher. Part of that comparison is only on the relaxation's coarser k-points. Ni–Y (3.16 Å) and Ni–Y (2.93 Å) don't count, since on relaxing one of the two atoms goes back to its own site."]}, "run_times": {"this_property": ["The learned potential PET-OMat, relaxations of a supercell with an antisite pair, 2 runs (48 atoms): 32 s (7 defect positions) and 37 s (1 defect position) on 16 vCPUs.", "r²SCAN relaxation in a fixed cell, 11 runs (48 atoms, 3×3×3 k-mesh): from 54 s (5 steps) to 3.5 min (19 steps) on 16 vCPUs, summing to 17 min.", "r²SCAN single point, 22 runs: from 11 s (8 atoms, 864 k-points) to 3.9 min (48 atoms, 144 k-points) on 16 vCPUs, summing to 47 min.", "r²SCAN single point (8 atoms, 162 k-points): 12 s on 4 vCPUs (AMD EPYC).", "Together these used 17 vCPU-hours.", "Its runs, timed or not, include those on the perfect crystal."]}}